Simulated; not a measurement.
{"formula": "CaSc2O4", "space_group": "Fd-3m", "property": "point defect", "of": {"defect": "Ca vacancy"}, "method": {"name": "r²SCAN supercell at one k-point, searched from several starting structures in PBEsol, corrected for its size, and set against HSE06's band edges", "program": "VASP 6.6.1, with our DFT code for the band edges and the permittivity, and pydefect 0.10.1 for the correction", "known_error": "This sort of defect wasn't checked systematically, but donors' levels deeper than 0.1 eV were 0.4 eV from measured ones on average, and anion vacancies' 0.6 eV, and localised holes were up to 0.8 eV too deep; formation energies were 0.5 eV off for Schottky and Frenkel pairs, nearly all in halides, and a like calculation of neutral oxygen vacancies was 0.8 eV off."}, "notes": ["At a charge of 0 or above, the vacancy's holes can bond the anions around it in many ways. So further starting structures brought those anions together, or moved one towards the empty site. The most promising new structures, if any, were also relaxed in r²SCAN, and count where it finds them clearly lower. A still lower one isn't ruled out.", "The remaining notes are on the crystal's structure and ground state.", "The gap in r²SCAN is typically 20 to 30% too narrow, by our tests."], "caution": "Some of these results are doubtful; see the notes after them.", "values": {"host_band_gap_eV": 5.57, "stable_charges": null, "transition_levels": [{"charges": "+4/+3", "above_valence_band_eV": 0.86, "below_conduction_band_eV": 4.71}, {"charges": "+3/+2", "above_valence_band_eV": null, "below_conduction_band_eV": null}, {"charges": "+2/-1", "above_valence_band_eV": null, "below_conduction_band_eV": null}, {"charges": "-1/-2", "above_valence_band_eV": 1.64, "below_conduction_band_eV": 3.93, "kind": "hole localised at the defect"}], "formation_energy_with_fermi_level_at_valence_band_top_eV": {"+4": 0.27, "+3": 1.13, "+2": null, "+1": 3.53, "0": 5.21, "-1": 5.51, "-2": 7.15}, "formation_energy_with_fermi_level_in_mid_gap_eV": 1.58, "growth_for_these_energies": {"favours_the_defect": "most", "chemical_potentials_from_elements_at_0_K_eV": {"Ca": -5.34}, "in_equilibrium_with": ["the phases into which the crystal would decompose, in its place", "O₂ gas at 1000 K and 1 bar", "solid CaO from the Materials Project"]}, "opposite_growth": {"chemical_potentials_from_elements_at_0_K_eV": {"Ca": -0.01}, "in_equilibrium_with": ["the phases into which the crystal would decompose, in its place", "elemental Sc", "solid CaO from the Materials Project", "solid Sc₂O₃ from the Materials Project"], "adds_to_formation_energy_eV": 5.33}, "unpaired_electrons": {"+4": 0, "+3": 1, "+2": 0, "-1": 1, "-2": 0}, "capture_of_a_carrier": {"charge_before": -1, "captures": "electron", "zero_phonon_line_eV": 3.93, "relaxation_energy_eV": 1.21, "mean_phonon_energy_meV": 60, "huang_rhys_factor": 20.3, "classical_barrier_to_nonradiative_capture_eV": 1.52, "emission_peak_if_radiative_eV": 2.72, "emission_width_at_300_K_eV": 0.7}}, "structure": {"origin_choice": 2, "cell": {"a": 9.068}, "sites": [["Ca", "8a", 0.125, 0.125, 0.125], ["Sc", "16d", 0.5, 0.5, 0.5], ["O", "32e", 0.2662, 0.2662, 0.2662]], "relaxed_in": "r²SCAN", "starting_structure": "a calculated one from the Open Quantum Materials Database"}, "ground_state": {"method": "r²SCAN", "program": "our DFT code", "energy_above_hull_meV_per_atom": 25, "magnetic_order": "none"}, "notes_on_the_results": {"notes": ["Charges from +4 to −2 were calculated, in a supercell of 84 atoms whose images lie 11.1 Å apart. There, at one mean-value k-point, away from Γ, VASP relaxed 43 defect structures with PBEsol, and then, with r²SCAN, the best at each charge that the defect held. A relaxation stops, often at its first step in the second functional, once it is predicted to gain under 4 meV more in the first or 8 meV in the second, and that gain is counted. One that runs out of steps may have up to 50 meV left. The size correction (after Kumagai and Oba) uses a static permittivity of 16.3.", "Aligned by the mean electrostatic potential, HSE06's valence-band top lies 0.70 eV below r²SCAN's, and its conduction-band bottom 0.55 eV above r²SCAN's, whose gap is 4.32 eV with the supercell's settings. Unless it is said below, a deep level stays put while those edges move, so its depth changes by that edge's shift.", "The charges' crossing (+3/−2) lies 1.20 eV above the valence-band top. At the level (−1/−2) the hole is localised on a single O (one with 3 Sc neighbours). Its energy is taken from the orbital that it empties, in the distorted cell with that orbital filled, since r²SCAN would spread it out, and moves with the valence-band top from r²SCAN to HSE06.", "At a charge of −2, one Ca atom nearby moves 2.0 Å, to lie between two empty sites, and then has 6 O at 2.37 Å. At a charge of +3, with one unpaired electron and 85% of the atoms' spin on three O, one O atom nearby moves 2.4 Å, into the empty site, and then has 2 O at 1.38 Å. At a charge of +4, one O atom nearby moves 2.3 Å, into the empty site, and then has 2 O at 1.45 Å, while one other O atom moves 2.1 Å, and 4 atoms have between them formed 3 O–O bonds of 1.43 to 1.47 Å. At a charge of −1 the defect has the localised hole. 76% of its orbital is on one O. The O's 3 bonds to Sc, of 2.04 to 2.10 Å, lengthen by 0.14 Å.", "At a charge of +2 it or the atoms near it can rearrange, but the best such structure that was found misses being stable by 0.12 eV where it comes nearest: one O atom nearby moves 2.3 Å, into the empty site, and then has 2 O at 1.49 Å.", "These energies put the crystal 8 meV per atom above its competing phases of other formulas, which is within the functional's error, so it is taken as level with them, which narrows the chemical potentials' range or fixes them.", "At a charge of −1 the defect can capture an electron from the conduction-band bottom, which frees 3.93 eV. The atoms then move, by 1.9 amu^½ Å in mass-weighted distance, and give 1.21 eV to phonons, so the emission peaks at 2.72 eV. Of that relaxation, 0.37 eV is the correction for the cell's size, mostly for the ions' polarisation beyond it. The motion and its forces are only those within the cell. By the forces that set off that motion, the phonons' mean energy is 60 meV, and so the Huang–Rhys factor is 20. That makes the band 0.63 eV wide at half its height in the cold, and 0.70 eV at 300 K. The two states' parabolas cross 1.5 eV up, which is the classical barrier to capture without light. Any error in HSE06's gap passes into these energies. Stiff modes rule the phonons' mean energy, so the Huang–Rhys factor is a lower bound. In our tests in GaN, this method's emission peaks were 0.15 to 0.9 eV too low.", "The closed shell at a charge of +2 came out unstable beside a stable open one, from whose structure it wasn't started. So a lower form or spin of it may have been missed, and its energy and levels aren't settled. By this method a hole also traps itself in the perfect crystal, by 0.47 eV, so no more than the rest of its depth binds it to the defect.", "These numbers aren't settled, and are only for information. The charges that came out stable are +4, +3, −1 and −2. With the Fermi level at the valence-band top, the formation energy came out at 2.35 eV at a charge of +2. Counted from the valence-band top, the runs put the level (+3/−1) at 1.10 eV.", "O₂ is taken as no richer than at 1000 K and 1 bar, and all else is at 0 K. With the Fermi level less than 2.00 eV below the conduction-band bottom its energy is below zero, so it would form until it had pushed the Fermi level back.", "Only the nearest neighbours are listed, so longer bonds may be left out. HSE06 often makes so wide a gap too narrow, by a few tenths of an eV or, in the widest, by over 2 eV, so levels may lie further from one edge or both than is given, and one just inside the true gap may be missed. The edges' error also passes into the formation energies of charged states, and of those with a shallow or localised carrier.", "The remaining notes are on the crystal's structure and ground state.", "The crystal lies 25 meV per atom above another structure of this formula, a measured one (COD 1528585) in space group Pnma."]}, "run_times": {"this_property": ["Our DFT code, r²SCAN single point (14 atoms, 4×4×4 k-mesh): 6 s on 4 vCPUs (Intel Xeon).", "Our DFT code, HSE06 single point with band energies (14 atoms, 3×3×3 k-mesh, bands at 1 k-point): 11 s on 16 vCPUs (Intel Xeon).", "Our DFT code, r²SCAN single point with band energies (14 atoms, 5×5×5 k-mesh, bands at 4 k-points): 6 s on 4 vCPUs (Intel Xeon).", "Our DFT code, r²SCAN DFPT Γ-point phonons, permittivity and Born charges with their ground state (14 atoms, 4×4×4 k-mesh, further k-points of its own for the field's response): 21 s on 16 vCPUs (AMD EPYC).", "pydefect, finite-size charge corrections, 45 runs: 1 to 4 s each on 4 vCPUs, summing to 1.8 min.", "Its runs, timed or not, include those on the perfect crystal, and any on an element, but not those behind its hull of competing phases."]}}